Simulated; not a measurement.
{"formula": "Pd12AuB4", "space_group": "Im-3", "property": "Bader charges", "method": {"name": "r²SCAN, with Bader's analysis of the density", "program": "our DFT code", "known_error": "In our tests on over 100 crystals, our DFT code's and VASP's mean charges of an element differed by 0.01 e in the median, and by about 0.3 e at most, in perchlorates, where our DFT code's match a calculation with all the electrons."}, "notes": ["A Bader charge is not an oxidation state: in a salt it's usually smaller, and in an alloy it also counts how the atoms share the space.", "Our own script averages the atoms' charges, and gives any maximum of the density on a bond between two like atoms of a non-metal or metalloid to those atoms.", "Electrons between the atoms, as in an electride, count as an atom's unless the density has a maximum there.", "The values leave out spin–orbit coupling."], "structure": {"cell": {"a": 7.782}, "sites": [["Pd", "24g", 0, 0.1768, 0.3203], ["Au", "2a", 0, 0, 0], ["B", "8c", 0.25, 0.25, 0.25]], "relaxed_in": "r²SCAN", "starting_structure": "a calculated one from the Alexandria database"}, "values": {"mean_charges_e": {"Pd": -0.08, "Au": -0.13, "B": 0.28}, "mean_basin_volumes_Å3": {"Pd": 16.1, "Au": 17.5, "B": 6.2}}, "ground_state": {"method": "r²SCAN", "program": "our DFT code", "energy_above_hull_meV_per_atom": 69, "magnetic_order": "none"}, "run_times": {"this_property": ["Our DFT code, r²SCAN single point with Bader charges (17 atoms, 8×8×8 k-mesh): 52 s on 4 vCPUs (AMD EPYC)."]}}